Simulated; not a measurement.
{"film": "amorphous In–Sn oxide (In:Sn = 5:1)", "defect": "one added H", "series": "Added H atoms in amorphous In–Sn oxide (In:Sn = 5:1), from site to site", "method": "Plane-wave PAW DFT in our DFT code, at the one k-point (¼, ¼, ¼) and at the film's own fixed lattice. r²SCAN found the structures, with the middle of a smooth cutoff at 330 eV in the searches and then at 540 eV. HSE06, DD-PBE0 and HISS are single points at those structures, at 510 eV. DD-PBE0 has 1/ε∞ = 0.242 of exact exchange, by the film's calculated ε∞, and HISS is a double range-separated hybrid. An even number of electrons was relaxed without spin, and then tested for a lower magnetic state in r²SCAN, but in the hybrids only at saddles with a narrow gap. \"HSE06, relaxed\" is no single point, but has each structure converged again in HSE06. At each charge DFT relaxed starting structures about the site, and for a full shell that stayed there a learned potential proposed more. The lowest form at the site was taken, which needn't be the lowest in the cell. Where hops were searched, it then settled, step by step, into any lower minimum that it reaches with its electrons kept, either over less than 0.2 eV or, if that minimum is no hop away, by a way no higher than its lowest hop. Values are for the settled form unless they say otherwise. H was searched throughout one sphere, of radius 3.5 Å about an O, so its forms lie at different places. At +1 it's a hydroxyl. At −1 it was searched as H⁻ on metal, and separately as a hydroxyl beside two electrons that metals trap within 4.2 Å of the H, and a level takes the lower of those in each method unless it says otherwise. That second search mostly began by drawing two metals together as the O between them made way, or by making room for a lone pair on any Sn, Sb or Ge. It had no learned potential, hops or settling, so how fast its form arises is unknown, and charge 0 wasn't started from it. A hop moves an O or H by over 1.5 Å to another site, or changes what an H is bonded to. It keeps any trapped electrons at every minimum and saddle on its way, and in r²SCAN has a barrier back of at least 0.15 eV. Its barrier is r²SCAN's highest saddle over the start, with no zero-point energy or correction for images. Where it has several, those within 0.1 eV of that one were tested too, and some lower ones, as where its prefactor is large. Its rate adds the waiting time over any of them that lengthens the wait by a quarter or more in some method. An untested one may still be the slowest. A rate is along that one way, and counts no time in any minimum but the start. A hop's end may fall further. A single hop may be undone, so these aren't the activation energies of diffusion. Climbing-image nudged elastic bands (NEBs) ran towards the likeliest neighbouring minima. A saddle was sought at each hump, and any that converged was relaxed down both sides, until saddles, or NEBs with no hump, joined the two ends, or a few rounds had run. The lowest hops found are given, with each sort of end in turn. Rates are from harmonic transition-state theory with quantum modes and no thermal expansion, times Skodje and Truhlar's tunnelling factor for a parabolic barrier. A prefactor is one saddle's rate divided by exp(−barrier/kT), so it includes the zero-point energy, which the barrier leaves out. Every method's rate has r²SCAN's prefactor, in which any other mode within 15 cm⁻¹ of zero counts as 15. The modes are the whole cell's, at the lower cutoff. Structures and charges are r²SCAN's. A metal counts as bonded to O and to H within 2.65 and 2.45 Å for In and 2.6 and 2.35 Å for Sn. A bond to O is broken or made if it passes that by 0.15 Å on both sides. Coordinates are in Å from the O, the vacant site, the H or the middle of two H.", "film's_making": "The film is modelled by 6 cubic and periodic cells of 155 atoms, with no surface and no hydrogen of their own. They're fully oxidised (In at +3, Sn at +4), so no cation dopes them, and they have no carriers. A learned potential cooled each from a melt, at 30 K/ps from 1,900 to 700 K, at no pressure. Its cations began mixed at random, and cells so small can't show whether they would separate. 3 more of this film's cells were dropped for beginning to crystallise. r²SCAN relaxed the cells to zero pressure, though a cube keeps a shear stress, mostly of 1 to 2 GPa, and aged them: it put a vacancy (neutral, and +2) or a proton at each O, or a hydride beside each metal atom, relaxed, undid that and relaxed again, and kept forms that were over 0.04 eV lower with no O–O or metal–metal bond. A wider search can still find lower ones. A sputtered or ALD film isn't made so, and its structure may differ.", "known_errors": "A random sample of defects was repeated, across some tens of amorphous oxides of In or Sn with various other cations. At the same structures, 55 r²SCAN barriers differed in VASP by 0.04 eV (root mean square; 5% of their mean). Against the RPA at the same structures, 227 barriers differed by 14% of their mean in r²SCAN, 8% in HSE06, 7% in DD-PBE0 and 18% in HISS (root mean squares). On average r²SCAN's were 7% lower, and HISS's 7% higher. The following tests are of the same methods in amorphous In–Ga–Zn oxides, and not in this film. At 34 sites r²SCAN's search was repeated with twice the effort and another seed. Of their 50 lowest barriers, 37 stayed within 0.05 eV. The rest moved by a median of 24%, and three several-fold, mostly as the defect began in another form. At the full cutoff and with opposite finite differences, 12 hops' r²SCAN prefactors moved by 0.08 of a decade (root mean square; 20%), but the harmonic approximation itself wasn't tested. Converged again in cells eight times as large, in r²SCAN at the lower cutoff, 61 barriers moved by 0.10 eV (root mean square; 12% of their mean), and most where the defect rearranges the film widely. Nine more had saddles whose filled level lay over r²SCAN's conduction edge or within 0.3 eV of it, and at least four of those ionised. Even with their electrons kept at the defect, the nine fell by 25% on average (17% in HSE06 at those structures), and two by over 75%. ", "lab_check": "Nothing that this method gives for defects in this film has been checked against measurements. Against six measured amorphous oxides with Sn or Mg, HSE06's gaps were on average 31% too narrow, and HISS's and DD-PBE0's 12 and 15% off (root mean squares). What follows is of the same method in oxides of In, Ga and Zn alone. We found no measurement of single hops in a film, or of H⁻'s, so only H⁺'s long-range diffusion was tested. For H⁺ in crystalline In₂O₃, HSE06's diffusivity at 450 °C was 6 times the measured one, within our bar of 30 times, but its activation energy was 44% (0.21 eV) too high, which misses our bar of 25%. In amorphous InGaZnO₄, HSE06's diffusivity (a geometric mean of eight cells) was off from four measured ones by a factor of 12 (from the logarithms' root mean square), within the bar of 30, being about 12 times too low at 100 °C and 19 times too high at 400. Its activation energy was 54% (0.44 eV) over the slope through those four, which misses the bar of 25%, and the other methods' were 46 to 68% over. The search was widened after the first comparison, in which HSE06 had a factor of 14 and 61%. The four are from one study, by way of a later paper's figure, of films rich in H whose ratio we took to be 1:1:1, and don't lie on one line: deuterium's slope up to 200 °C is 0.89 eV, and H's from 300 °C is 1.29. In crystalline ZnO, where we set no bar as measured slopes disagree, HSE06's diffusivity at 300 °C was about 85 times two measured ones, which traps may lower. Models of films' anneals and transistors' drift that were built on like calculations have missed their tests against measurements.", "cell": {"atoms": "In50 Sn10 O95", "side_Å": 12.69, "film's_density_g/cm³": 6.92}, "site": "cell 6, site 135, an O that was chosen at random, apart from its cell's others", "charges": [{"charge": "+1", "start": {"hydrogen_is": "a hydroxyl", "hydrogen": [{"nearest_O_Å": 1.021, "next_O_Å": 1.51, "between_those_O_Å": 2.52, "nearest_O's_metals": "In at 2.12 Å (6 O), In at 2.19 Å (5 O), In at 2.63 Å (6 O)", "Bader_charge_e": 0.63}]}, "search": "17 relaxations at neighbouring places, 15 NEBs and 15 saddles", "hops": [{"hop": "the proton moves to another O", "saddles_on_the_way": 1, "H_moves_Å": [1.48], "film's_change": {"furthest_move": "O by 0.50 Å", "bonds_broken": "1 In–O", "bonds_made": "1 In–O"}, "saddle": {"its_unstable_mode_moves_most": "H", "hydrogen": [{"nearest_O_Å": 1.19, "next_O_Å": 1.26, "between_those_O_Å": 2.39, "nearest_O's_metals": "In at 2.07 Å (5 O), In at 2.16 Å (6 O), In at 2.38 Å (6 O)", "Bader_charge_e": 0.61}], "atoms_within_3.5_Å_of_the_moving_H_xyz": "H 0.00 0.00 0.00; O 0.19 -0.78 0.88; O -0.52 0.36 -1.09; In -1.39 -1.64 -0.32; O -0.79 1.88 1.40; In 2.21 -1.05 0.56; In -1.68 2.00 -0.52; O 2.25 -0.27 -1.45; In 0.97 1.08 -2.43; O 2.67 0.88 1.30; O 0.09 -2.75 -1.58; O -3.06 -0.51 0.92; In 1.19 1.13 2.79", "imaginary_wavenumber_cm⁻¹": 922}, "end": {"hydrogen_is": "a hydroxyl", "hydrogen": [{"nearest_O_Å": 0.986, "next_O_Å": 1.82, "between_those_O_Å": 2.64, "nearest_O's_metals": "In at 2.14 Å (5 O), In at 2.17 Å (6 O), In at 2.43 Å (6 O)", "Bader_charge_e": 0.6}]}, "end_over_the_start_eV": {"r²SCAN": 0.44, "HSE06": 0.52, "DD-PBE0": 0.52, "HISS": 0.61, "HSE06, relaxed": 0.51}, "barrier_eV": {"r²SCAN": 0.73, "HSE06": 0.85, "DD-PBE0": 0.85, "HISS": 1.02, "HSE06, relaxed": 0.85}, "barrier's_range_across_methods": {"eV": 0.3, "percent_of_their_mean": 35}, "zero-point_change_eV": -0.13, "rates": {"100 °C": {"prefactor_THz": 900.0, "log10_of_the_rate_per_second": {"r²SCAN": 5.2, "HSE06": 3.4, "DD-PBE0": 3.5, "HISS": 1.1, "HSE06, relaxed": 3.5}, "range_in_decades": 4.0, "H's_rate_over_D's": 3.6}, "250 °C": {"prefactor_THz": 280.0, "log10_of_the_rate_per_second": {"r²SCAN": 7.5, "HSE06": 6.2, "DD-PBE0": 6.3, "HISS": 4.6, "HSE06, relaxed": 6.3}, "range_in_decades": 2.9, "H's_rate_over_D's": 2.4}, "400 °C": {"prefactor_THz": 170.0, "log10_of_the_rate_per_second": {"r²SCAN": 8.8, "HSE06": 7.8, "DD-PBE0": 7.9, "HISS": 6.5, "HSE06, relaxed": 7.9}, "range_in_decades": 2.2, "H's_rate_over_D's": 2.0}}}, {"hop": "the proton moves to another O", "saddles_on_the_way": 2, "H_moves_Å": [3.77], "film's_change": {"furthest_move": "In by 0.63 Å", "move_over_0.5_Å": "2 In and 1 O", "bonds_broken": "3 In–O", "bonds_made": "1 In–O"}, "saddle": {"its_unstable_mode_moves_most": "H", "hydrogen": [{"nearest_O_Å": 1.183, "next_O_Å": 1.25, "between_those_O_Å": 2.39, "nearest_O's_metals": "In at 2.07 Å (5 O), In at 2.17 Å (5 O), In at 2.28 Å (6 O)", "Bader_charge_e": 0.58}], "atoms_within_3.5_Å_of_the_moving_H_xyz": "H 0.00 0.00 0.00; O 1.11 -0.31 0.25; O -1.01 0.17 -0.72; In 0.78 -0.44 -1.90; O -0.52 1.00 1.92; In 0.34 -1.65 1.62; In -1.17 2.19 0.25; In 1.64 1.45 1.61; O -0.60 -2.80 -0.03; Sn -2.09 -1.71 -1.07; O 1.04 2.73 0.09; O 1.58 1.31 -2.50; O -0.87 -1.49 -2.77; O 1.97 -0.71 2.79", "imaginary_wavenumber_cm⁻¹": 841}, "end": {"hydrogen_is": "a hydroxyl", "hydrogen": [{"nearest_O_Å": 0.99, "next_O_Å": 1.7, "between_those_O_Å": 2.61, "nearest_O's_metals": "Sn at 2.17 Å (6 O), In at 2.23 Å (5 O), In at 2.49 Å (6 O)", "Bader_charge_e": 0.59}]}, "end_over_the_start_eV": {"r²SCAN": 0.63, "HSE06": 0.63, "DD-PBE0": 0.63, "HISS": 0.64, "HSE06, relaxed": 0.62}, "barrier_eV": {"r²SCAN": 1.19, "HSE06": 1.22, "DD-PBE0": 1.22, "HISS": 1.29, "HSE06, relaxed": 1.21}, "barrier's_range_across_methods": {"eV": 0.11, "percent_of_their_mean": 9}, "zero-point_change_eV": -0.09, "rates": {"100 °C": {"prefactor_THz": 100.0, "log10_of_the_rate_per_second": {"r²SCAN": -2.0, "HSE06": -2.4, "DD-PBE0": -2.5, "HISS": -3.4, "HSE06, relaxed": -2.4}, "range_in_decades": 1.4, "H's_rate_over_D's": 3.2}, "250 °C": {"prefactor_THz": 44.0, "log10_of_the_rate_per_second": {"r²SCAN": 2.2, "HSE06": 1.9, "DD-PBE0": 1.9, "HISS": 1.2, "HSE06, relaxed": 2.0}, "range_in_decades": 1.0, "H's_rate_over_D's": 2.2}, "400 °C": {"prefactor_THz": 29.0, "log10_of_the_rate_per_second": {"r²SCAN": 4.6, "HSE06": 4.4, "DD-PBE0": 4.3, "HISS": 3.8, "HSE06, relaxed": 4.4}, "range_in_decades": 0.8, "H's_rate_over_D's": 1.9}}}, {"hop": "the proton moves to another O", "saddles_on_the_way": 2, "H_moves_Å": [4.23], "film's_change": {"furthest_move": "O by 0.85 Å", "move_over_0.5_Å": "3 O and 2 In", "bonds_broken": "4 In–O", "bonds_made": "3 In–O"}, "saddle": {"its_unstable_mode_moves_most": "H", "hydrogen": [{"nearest_O_Å": 1.105, "next_O_Å": 1.33, "between_those_O_Å": 2.41, "nearest_O's_metals": "In at 2.08 Å (6 O), In at 2.15 Å (5 O), In at 2.39 Å (6 O)", "Bader_charge_e": 0.61}], "atoms_within_3.5_Å_of_the_moving_H_xyz": "H 0.00 0.00 0.00; O 0.86 -0.47 -0.51; O -0.80 0.74 0.77; In 1.72 1.47 0.60; In 0.45 -2.23 0.51; In -1.37 1.86 -0.92; O -1.39 0.05 -2.15; In 0.51 -0.66 -2.63; O 0.89 2.45 -0.98; O 1.90 -1.31 1.88; O -1.02 -2.23 2.02; In -1.05 1.46 2.71; O -0.75 -3.14 -1.08; O 0.85 2.39 2.29", "imaginary_wavenumber_cm⁻¹": 178}, "end": {"hydrogen_is": "a hydroxyl", "hydrogen": [{"nearest_O_Å": 1.092, "next_O_Å": 1.35, "between_those_O_Å": 2.43, "nearest_O's_metals": "In at 2.12 Å (6 O), In at 2.16 Å (5 O), In at 2.33 Å (6 O)", "Bader_charge_e": 0.63}]}, "end_over_the_start_eV": {"r²SCAN": 0.43, "HSE06": 0.42, "DD-PBE0": 0.43, "HISS": 0.44, "HSE06, relaxed": 0.4}, "barrier_eV": {"r²SCAN": 1.21, "HSE06": 1.26, "DD-PBE0": 1.26, "HISS": 1.36, "HSE06, relaxed": 1.2}, "barrier's_range_across_methods": {"eV": 0.15, "percent_of_their_mean": 12}, "zero-point_change_eV": -0.09, "rates": {"100 °C": {"prefactor_THz": 1500.0, "log10_of_the_rate_per_second": {"r²SCAN": -1.2, "HSE06": -1.8, "DD-PBE0": -1.8, "HISS": -3.2, "HSE06, relaxed": -1.1}, "range_in_decades": 2.1, "H's_rate_over_D's": 1.8}, "250 °C": {"prefactor_THz": 850.0, "log10_of_the_rate_per_second": {"r²SCAN": 3.3, "HSE06": 2.8, "DD-PBE0": 2.8, "HISS": 1.9, "HSE06, relaxed": 3.3}, "range_in_decades": 1.5, "H's_rate_over_D's": 1.5}, "400 °C": {"prefactor_THz": 640.0, "log10_of_the_rate_per_second": {"r²SCAN": 5.8, "HSE06": 5.4, "DD-PBE0": 5.4, "HISS": 4.6, "HSE06, relaxed": 5.8}, "range_in_decades": 1.1, "H's_rate_over_D's": 1.4}}}]}, {"charge": "−1", "start": {"hydrogen_is": "H on metal", "hydrogen": [{"nearest_O_Å": 2.454, "its_metals": "In at 1.84 Å (6 O), In at 1.84 Å (5 O)", "Bader_charge_e": -0.42}]}, "search": "22 relaxations at neighbouring places, 11 NEBs and 18 saddles", "ionising": "It can give electrons to the conduction band, as it becomes a hydroxyl. In r²SCAN the lowest such way found has its top 0.85 eV over the start. That is only an upper bound, and has no rate, since the band lies well over its true edge at this k-point.", "hops": "None with a converged saddle and its electrons trapped all the way was found within about 2.5 eV, which doesn't show that there is none."}], "note_on_the_runs": "A run of rough relaxations has up to four, with the time of all and the steps of the longest.", "run_times": ["rough r²SCAN relaxations of a search, in our DFT code, 11 runs (156 atoms): 177 to 1,017 s each on 4 vCPUs (AMD EPYC, Intel Xeon).", "rough r²SCAN bands, with their saddles and descents, in our DFT code, 26 runs (156 atoms): 194 to 6,270 s each on 4 vCPUs (AMD EPYC, Intel Xeon).", "r²SCAN saddle search and single point, in our DFT code, 4 runs (156 atoms): 280 to 640 s each on 8 vCPUs (AMD EPYC, Intel Xeon).", "single points in HSE06, DD-PBE0, HISS, with the search for lower states, in our DFT code, 3 runs (156 atoms): 583 to 1,487 s each on 16 vCPUs (AMD EPYC, Intel Xeon).", "HSE06 saddle search and single point, in our DFT code, 3 runs (156 atoms): 638 to 1,089 s each on 16 vCPUs (AMD EPYC, Intel Xeon).", "r²SCAN relaxation and single point, in our DFT code, 3 runs (156 atoms): 228 to 294 s each on 8 vCPUs (AMD EPYC, Intel Xeon).", "HSE06 relaxation and single point, in our DFT code, 2 runs (156 atoms): 21 to 30 s each on one H100.", "the whole cell's rough r²SCAN force constants, by finite differences, in our DFT code, 4 runs (156 atoms): 159 to 183 s each on one H100.", "single points in HSE06, DD-PBE0, HISS, with the search for lower states, in our DFT code, 3 runs (156 atoms): 39 to 40 s each on one H100.", "HSE06 relaxation and single point, in our DFT code (156 atoms): 507 s on 16 vCPUs (Intel Xeon)."]}